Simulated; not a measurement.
{"formula": "Na3Bi", "space_group": "Fm-3m", "property": "lattice thermal conductivity", "of": {"temperature_K": 600}, "method": {"name": "the phonons' Boltzmann equation with three-phonon, four-phonon and isotope scattering, and wave-like tunnelling between branches, on forces from r²SCAN+rVV10", "program": "The DFT code, phono3py 4.13 and FourPhonon 1.3, with our own scripts for the force constants", "known_error": "In our tests near 300 K, some in PBEsol, crystals that were too anharmonic for this method or had imaginary modes came out at 0.3 to 4 times the measured value."}, "notes": ["An element's sites are numbered in the order in which the structure lists them.", "Wavevectors q are in the reciprocal axes of the conventional cell.", "The vibrations are calculated without spin–orbit coupling, which can shift them with such heavy atoms.", "The remaining notes are on the crystal's structure and ground state.", "Without spin–orbit coupling, the gap in r²SCAN+rVV10 of a compound of Pb, Bi or Po can be far wider than the real one, as it is in PbTe and Bi₂Te₃.", "With spin–orbit coupling a gap in r²SCAN+rVV10 is usually too narrow, so it needn't be nearer the real one than the gap without."], "caution": "Some of these results are doubtful; see the notes after them.", "values": {"conductivity_W_per_m_K": null}, "structure": {"cell": {"a": 7.564}, "sites": [["Na", "4a", 0, 0, 0], ["Na", "8c", 0.25, 0.25, 0.25], ["Bi", "4b", 0.5, 0.5, 0.5]], "relaxed_in": "r²SCAN+rVV10", "starting_structure": "a calculated one from the Materials Cloud three-dimensional crystals database, as copied in the data set Massive Atomic Diversity"}, "ground_state": {"method": "r²SCAN+rVV10", "program": "dft", "energy_above_hull_meV_per_atom": 10, "magnetic_order": "none"}, "notes_on_the_results": {"notes": ["The conductivity isn't settled, since in displacements as large as thermal motion's at 600 K the cubic forces are 35.7% of the harmonic ones, and we trust force constants of the lattice at rest only up to 30%. The fitted force constants give no imaginary phonon.", "Its phonons' widths are on average 38.7% of their frequencies, counting none as over 100%, where we trust this perturbation theory only up to 8%. Without four-phonon scattering, whose calculated rates are unsure once they are so high, the mean width would be 17.3%. The solution itself came to 0.40 W/(m K), as a mean over directions. That and the figures below may be far off, and count as no values. In our tests, crystals that were too anharmonic mostly came out at 0.4 to 0.9 times their measured conductivities, but CuI at 4 times. The force constants were fitted to the forces in 72 randomly displaced supercells, without the long-range forces of Born charges, for which the crystal's gap in r²SCAN+rVV10 is too narrow.", "The heat capacity is 1.52 MJ/(m³ K). In displacements as large as classical thermal motion's, the cubic forces are 36% of the harmonic ones. The strongest bonds set that figure, which says little of a loosely held atom. Over all the modes, most of which carry little heat, the phonons' widths are on average 38.7% of their frequencies, and would be 17.3% without four-phonon scattering. Four-phonon collisions make 40% of the scattering of those that carry the heat.", "Half of the heat is carried by phonons below 34 cm⁻¹, and nine tenths below 153, in a spectrum that reaches 201 and whose widest gap runs from 121 to 131. Half is carried by free paths of over 1.1 nm, in modes that hold 2.1% of the heat capacity. Half is carried by phonons that are faster than 1.9 km/s, and half by those that live longer than 0.64 ps. These medians follow whichever modes still carry the heat, so more scattering can raise them.", "By frequency, in steps of 20 cm⁻¹ from zero, the shares of the heat are 22, 36, 14, 6, 4, 2, 1, 7 and 6%, with 3% above 180. By branch, counted from the lowest at each wavevector, the first 6 carry 24, 23, 26, 3, 2 and 5%, and the other 6 together 16%.", "These are the 8 modes with the largest shares of the heat on this mesh of 3,375 wavevectors, each with its number of equivalent wavevectors, its frequency, speed and lifetime, and their joint share: branch 3 at q = (1/15, 1/15, 1/15), ×8, 18 cm⁻¹, 3.5 km/s, 5.3 ps, 5.5%; branch 3 at q = (1/5, 1/15, 1/15), ×24, 30 cm⁻¹, 3.1 km/s, 1.7 ps, 2.9%; branch 2 at q = (1/5, 1/15, 1/15), ×24, 21 cm⁻¹, 2.2 km/s, 3.2 ps, 2.9%; branch 2 at q = (2/15, 0, 0), ×6, 14 cm⁻¹, 2.4 km/s, 7.3 ps, 2.5%; branch 1 at q = (2/15, 0, 0), ×6, 14 cm⁻¹, 2.4 km/s, 7.3 ps, 2.5%; branch 3 at q = (2/15, 0, 0), ×6, 15 cm⁻¹, 2.4 km/s, 7.0 ps, 2.5%; branch 1 at q = (1/5, 1/15, 1/15), ×24, 15 cm⁻¹, 2.1 km/s, 2.7 ps, 2.3%; branch 2 at q = (2/15, 2/15, 0), ×12, 20 cm⁻¹, 2.4 km/s, 3.7 ps, 2.0%. The modes nearest Γ also stand for the longer waves that the mesh misses, so their shares, and those of the lowest frequencies, depend on the mesh. The four-phonon rates are sampled at random, so the lifetime and share of a mode that is scattered mostly that way can be far off.", "It would be 53% higher without four-phonon scattering, the same with one isotope of each element, and 1% lower by relaxation times, which treat every collision as resisting the flow. Tunnelling between modes gives 52% of it, or 0.21 W/(m K), which is left out of the shares of the heat above. Our own correction for the longest sound waves, which phono3py's mesh samples poorly, gives 4% of the conductivity. In grains of 100 nm, whose walls scatter every phonon, it is 0.39 W/(m K), or 98% as much. That includes 0.20 W/(m K) of tunnelling, which was calculated again with the walls' scattering added to the modes' widths. Of the heat in those grains, tunnelling aside, half is carried below 35 cm⁻¹ and nine tenths below 153, and the lowest three branches carry 72%. Tunnelling isn't calculated again for the mean values without four-phonon scattering and with one isotope of each element, but is held at 0.21 W/(m K).", "By the fitted force constants, the lowest optical mode at Γ is 83 cm⁻¹, with 80% of its kinetic energy on Na (66% on Na1 and 14% on Na2) and 20% on Bi; and the lowest mode of the waves that double the cell, at X, is 20 cm⁻¹, moving the atoms mostly across the wavevector, with 51% of its kinetic energy on Bi and 49% on Na (33% on Na1 and 16% on Na2). Under 40 cm⁻¹ the fit can be off by tens of cm⁻¹, and can hide a weak instability. A mode can be low because its atoms are heavy, so these shares needn't show which atom is held most loosely.", "At 600 K its phonons are strongly damped. Heat then also shifts their frequencies, which is left out, and can change the value by a third or more.", "A separate calculation of its harmonic spectrum, by frozen waves, found no imaginary mode at its own wavevectors.", "The remaining notes are on the crystal's structure and ground state.", "The crystal lies 10 meV per atom above another structure of this formula, a measured one (COD 1010291) in space group P6_3/mmc."]}, "run_times": {"this_property": ["Drawing of randomly displaced supercells: 1 s on 4 vCPUs (Intel Xeon).", "r²SCAN+rVV10 single point, 76 runs: from 4 s (16 atoms, 45 k-points) to 50 s (32 atoms, 4×4×4 k-mesh) on 16 vCPUs, summing to 18 min.", "phono3py and FourPhonon, phonon Boltzmann transport with three-phonon scattering and randomly sampled four-phonon processes, after a fit of force constants to given forces (4 atoms, 3,375 three-phonon q-points): 87 s on 16 vCPUs (AMD EPYC).", "Together these used 5.2 vCPU-hours."]}}